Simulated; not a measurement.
{"series": "Core levels after adsorption of aldehydes and ketones on hydroxylated anatase TiO₂(001), with 4.7 terminal OH per nm²", "what_changes": "the groups on the carbonyl", "about": "These values are gathered from the members' own records, and the series may have further members that aren't given here. A pair of members is compared in the methods that have both. The methods disagree on it if two put it in opposite orders, each by more than any stated margin, and it's otherwise too close to tell if one is within that margin. Signs are counted likewise. A percentage is null where the mean size is within the margin. Agreement between methods doesn't show that they're right.", "quantities": [{"quantity": "O 1s binding energy from the clean face's vacuum level, in eV", "methods_and_checks": ["Plane-wave PAW DFT in VASP 6.6.1, as the difference of total energies with and without a core hole, corrected on a surface for the hole's periodic images. Each functional takes the same structure, which r²SCAN+rVV10 in our DFT code relaxed, mostly from a learned potential's proposal. Each element's binding energies are tied to one measured line, so the functionals' agreement on their size shows little, and it's their changes between members that test them. The runs have a frozen core, and on our test molecules r²SCAN's 2p shifts of Al, Si, P and S were on average 6 to 7% larger than all-electron PySCF's, by up to 0.6 eV, and some metals' were off by as large a share or more. A small shift whose initial- and final-state parts nearly cancel can be off by a larger one. A member with unlike atoms of an element gives the sort that its note names. Unless the quantity names an element, that atom can be of another element from one member to the next, as the one that binds comes first. Outside metals each face has its own zero, its vacuum level, so a change of binding energy between faces includes that of their potentials, and spectra wouldn't show it as it stands. Members can differ in their site and coverage, and their own records have the known errors."], "members": [{"member": "MeCHO", "note": "1s of O in MeCHO, bonded to C, and to Ti of the surface; its own record has a doubt. Its energy was slow to settle, probably as electrons drifted into a level that the hole pulls down, so every functional's value may include some or all of that transfer.", "HSE06": 538.43, "PBEsol": 538.34}, {"member": "butanal", "note": "1s of O in butanal, bonded to C, and to Ti of the surface", "r²SCAN": 536.98, "HSE06": 537.03, "PBEsol": 536.99}]}, {"quantity": "shift of the named atom's line from the free molecule's, in eV", "methods_and_checks": ["Plane-wave PAW DFT in VASP 6.6.1, as the difference of total energies with and without a core hole, corrected on a surface for the hole's periodic images. Each functional takes the same structure, which r²SCAN+rVV10 in our DFT code relaxed, mostly from a learned potential's proposal. Each element's binding energies are tied to one measured line, so the functionals' agreement on their size shows little, and it's their changes between members that test them. The runs have a frozen core, and on our test molecules r²SCAN's 2p shifts of Al, Si, P and S were on average 6 to 7% larger than all-electron PySCF's, by up to 0.6 eV, and some metals' were off by as large a share or more. A small shift whose initial- and final-state parts nearly cancel can be off by a larger one. A member with unlike atoms of an element gives the sort that its note names. Unless the quantity names an element, that atom can be of another element from one member to the next, as the one that binds comes first. Outside metals each face has its own zero, its vacuum level, so a change of binding energy between faces includes that of their potentials, and spectra wouldn't show it as it stands. Members can differ in their site and coverage, and their own records have the known errors."], "members": [{"member": "MeCHO", "note": "1s of O in MeCHO, bonded to C, and to Ti of the surface; counted from free MeCHO's O bonded to C; its own record has a doubt. Its energy was slow to settle, probably as electrons drifted into a level that the hole pulls down, so every functional's value may include some or all of that transfer.", "HSE06": -0.03, "PBEsol": -0.22}, {"member": "butanal", "note": "1s of O in butanal, bonded to C, and to Ti of the surface; counted from free butanal's O bonded to C", "r²SCAN": -1.22, "HSE06": -1.17, "PBEsol": -1.3}]}, {"quantity": "C 1s binding energy from the clean face's vacuum level, in eV", "methods_and_checks": ["Plane-wave PAW DFT in VASP 6.6.1, as the difference of total energies with and without a core hole, corrected on a surface for the hole's periodic images. Each functional takes the same structure, which r²SCAN+rVV10 in our DFT code relaxed, mostly from a learned potential's proposal. Each element's binding energies are tied to one measured line, so the functionals' agreement on their size shows little, and it's their changes between members that test them. The runs have a frozen core, and on our test molecules r²SCAN's 2p shifts of Al, Si, P and S were on average 6 to 7% larger than all-electron PySCF's, by up to 0.6 eV, and some metals' were off by as large a share or more. A small shift whose initial- and final-state parts nearly cancel can be off by a larger one. A member with unlike atoms of an element gives the sort that its note names. Unless the quantity names an element, that atom can be of another element from one member to the next, as the one that binds comes first. Outside metals each face has its own zero, its vacuum level, so a change of binding energy between faces includes that of their potentials, and spectra wouldn't show it as it stands. Members can differ in their site and coverage, and their own records have the known errors."], "members": [{"member": "MeCHO", "note": "1s of C in MeCHO, bonded to H, O and C; its own record has a doubt. Its energy was slow to settle, probably as electrons drifted into a level that the hole pulls down, so every functional's value may include some or all of that transfer.", "HSE06": 293.74, "PBEsol": 293.21}, {"member": "butanal", "note": "1s of C in butanal, bonded to H, O and C, and to O of the surface", "r²SCAN": 293.69, "HSE06": 293.88, "PBEsol": 293.57}]}, {"quantity": "shift from the substrate's own line, of a surface atom that the species has changed, in eV", "methods_and_checks": ["Plane-wave PAW DFT in VASP 6.6.1, as the difference of total energies with and without a core hole, corrected on a surface for the hole's periodic images. Each functional takes the same structure, which r²SCAN+rVV10 in our DFT code relaxed, mostly from a learned potential's proposal. Each element's binding energies are tied to one measured line, so the functionals' agreement on their size shows little, and it's their changes between members that test them. The runs have a frozen core, and on our test molecules r²SCAN's 2p shifts of Al, Si, P and S were on average 6 to 7% larger than all-electron PySCF's, by up to 0.6 eV, and some metals' were off by as large a share or more. A small shift whose initial- and final-state parts nearly cancel can be off by a larger one. A member with unlike atoms of an element gives the sort that its note names. Unless the quantity names an element, that atom can be of another element from one member to the next, as the one that binds comes first. Outside metals each face has its own zero, its vacuum level, so a change of binding energy between faces includes that of their potentials, and spectra wouldn't show it as it stands. Members can differ in their site and coverage, and their own records have the known errors."], "members": [{"member": "MeCHO", "note": "2p3/2 of surface Ti bonded to 5 O, and to O of the species", "r²SCAN": -0.05, "PBEsol": -0.03}, {"member": "butanal", "note": "2p3/2 of surface Ti bonded to 4 O, and to O of the species", "r²SCAN": -0.35, "HSE06": -0.44, "PBEsol": -0.31}]}]}